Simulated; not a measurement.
{"formula": "CaMnP2O7", "space_group": "P-1", "property": "phonon spectrum", "method": {"name": "harmonic phonons by finite displacements in r²SCAN+U", "program": "The DFT code for the forces and phonopy 4.13 for the interpolation, with our own scripts for the force constants and sums", "known_error": "In our tests of r²SCAN on magnetic insulators, mostly with a U, the highest optical frequency at Γ, without any longitudinal shift, was typically 1% from the measured one and at worst 35% (17 crystals), and the entropy, which lacks the spins' part, up to 22% too low (4)."}, "notes": ["The force constants are from frozen waves at 8 distinct wavevectors, on a superlattice that is at least 13 Å across.", "The LO–TO splitting is from Born charges and ε∞ found by perturbation theory with PBEsol+U, on the crystal as relaxed in PBEsol+U, with a U of 3.9 eV on Mn, so the longitudinal modes and the highest frequency are less sure than the rest.", "The optical frequencies at Γ are without the shift of the longitudinal modes.", "The sums over the modes are given whether or not the crystal survives to each temperature, and leave out anharmonicity, thermal expansion and the spins' part.", "An instability between the calculated wavevectors could be missed, as could a weak one to a uniform strain.", "The Debye temperature is that of a Debye spectrum with the same mean frequency, and can lie far from the usual one, which rests on the sound waves.", "The dispersion's lines are in the reciprocal axes of the conventional cell, and run from Γ up to the wave that doubles the primitive cell. A point with * is interpolated, which is least sure for the lowest branches, and can make a real mode imaginary. At ζ = 0 the longitudinal modes have their shift for that direction.", "Wavevectors q are in the reciprocal axes of the conventional cell.", "The remaining notes are on the crystal's structure and ground state.", "In our tests on oxides of divalent Mn or Ni, the gap in r²SCAN with a U was mostly too narrow, by up to 1.8 eV.", "r²SCAN+U can choose the wrong magnetic order, or give one to a crystal that really has none."], "values": {"has_imaginary_modes": false, "highest_frequency_cm-1": 1225, "optical_frequencies_at_gamma_cm-1": [86, 102, 108, 112, 132, 133, 137, 152, 162, 168, 168, 176, 187, 195, 196, 205, 208, 222, 236, 239, 246, 250, 255, 260, 265, 288, 294, 347, 354, 358, 372, 388, 404, 423, 434, 480, 487, 512, 524, 536, 536, 541, 554, 558, 581, 603, 608, 730, 747, 929, 931, 998, 1013, 1028, 1039, 1051, 1057, 1089, 1110, 1132, 1135, 1159, 1171], "highest_longitudinal_frequency_at_gamma_cm-1": 1225, "frequencies_at_zone_boundary_cm-1": {"q = (0, 1/2, 1/2)": [52, 80, 100, 116, 124, 131, 136, 152, 155, 159, 160, 171, 171, 182, 183, 192, 193, 205, 212, 213, 217, 223, 224, 234, 244, 261, 262, 266, 278, 296, 332, 339, 353, 371, 397, 400, 437, 440, 488, 488, 514, 521, 525, 537, 556, 568, 573, 578, 601, 607, 740, 746, 932, 938, 1006, 1013, 1030, 1041, 1052, 1059, 1090, 1095, 1143, 1148, 1182, 1218], "q = (0, 1/2, 0)": [65, 79, 84, 87, 108, 117, 122, 132, 140, 147, 159, 160, 173, 174, 180, 182, 195, 196, 208, 213, 222, 227, 236, 243, 245, 249, 255, 259, 290, 293, 339, 339, 371, 383, 397, 405, 437, 443, 483, 483, 510, 525, 533, 536, 543, 555, 583, 585, 609, 610, 738, 744, 935, 971, 1006, 1008, 1034, 1043, 1056, 1057, 1097, 1127, 1130, 1139, 1172, 1178], "q = (1/2, 0, 0)": [70, 80, 82, 94, 106, 115, 117, 130, 142, 150, 158, 160, 166, 176, 179, 180, 190, 191, 201, 205, 215, 235, 236, 248, 259, 263, 263, 268, 293, 300, 340, 363, 366, 368, 399, 404, 419, 429, 480, 488, 518, 523, 525, 545, 551, 554, 582, 583, 606, 607, 733, 744, 932, 937, 1007, 1012, 1033, 1034, 1047, 1090, 1116, 1118, 1133, 1155, 1163, 1181], "q = (0, 0, 1/2)": [76, 79, 84, 100, 101, 113, 139, 147, 150, 152, 161, 165, 172, 185, 185, 188, 196, 200, 213, 217, 219, 227, 238, 244, 252, 255, 266, 267, 284, 286, 342, 356, 360, 377, 393, 403, 421, 425, 485, 493, 518, 527, 530, 530, 552, 555, 564, 576, 604, 612, 742, 742, 938, 939, 1005, 1009, 1030, 1032, 1052, 1065, 1086, 1092, 1143, 1155, 1190, 1219], "q = (1/2, 1/2, 0)": [81, 84, 91, 92, 103, 118, 121, 130, 135, 143, 162, 164, 170, 179, 185, 187, 191, 201, 206, 206, 224, 226, 227, 239, 247, 251, 260, 270, 286, 299, 335, 346, 374, 376, 390, 412, 435, 439, 477, 488, 514, 516, 529, 531, 555, 559, 571, 577, 611, 615, 735, 746, 948, 952, 996, 1015, 1029, 1036, 1056, 1067, 1102, 1123, 1132, 1151, 1169, 1178], "q = (1/2, 1/2, 1/2)": [82, 87, 104, 109, 120, 126, 135, 139, 140, 156, 159, 161, 165, 181, 187, 188, 194, 199, 203, 219, 221, 225, 237, 247, 250, 254, 272, 278, 279, 285, 337, 345, 356, 371, 396, 402, 440, 442, 482, 490, 513, 518, 528, 531, 547, 566, 572, 573, 608, 610, 732, 751, 935, 937, 1006, 1019, 1034, 1037, 1044, 1060, 1091, 1093, 1148, 1152, 1173, 1220], "q = (1/2, 0, 1/2)": [88, 98, 102, 116, 127, 131, 139, 142, 144, 148, 152, 160, 174, 174, 182, 190, 200, 205, 210, 211, 217, 222, 230, 236, 244, 249, 264, 269, 290, 302, 350, 352, 375, 376, 394, 402, 423, 424, 481, 483, 512, 524, 528, 536, 546, 568, 569, 576, 605, 612, 739, 742, 942, 945, 996, 1012, 1028, 1035, 1051, 1054, 1090, 1095, 1148, 1174, 1190, 1196]}, "dispersion_cm-1": {"(ζ, 0, 0)": {"ζ = 0": [0, 0, 0, 86, 102, 108, 112, 133, 134, 137, 152, 163, 168, 175, 178, 187, 195, 196, 205, 209, 230, 239, 246, 250, 255, 257, 265, 274, 294, 316, 347, 355, 358, 372, 388, 405, 423, 435, 480, 487, 512, 530, 536, 540, 544, 558, 578, 581, 603, 608, 731, 747, 929, 936, 1007, 1013, 1030, 1039, 1057, 1089, 1098, 1124, 1135, 1141, 1171, 1180], "ζ = 1/4*": [41, 50, 80, 93, 96, 110, 119, 130, 132, 137, 160, 164, 165, 169, 180, 185, 192, 197, 203, 213, 219, 236, 242, 245, 257, 263, 264, 274, 294, 305, 344, 359, 362, 371, 393, 405, 422, 432, 480, 488, 513, 527, 531, 543, 546, 557, 580, 582, 605, 608, 732, 746, 930, 936, 1007, 1013, 1031, 1037, 1050, 1089, 1107, 1122, 1133, 1149, 1167, 1181], "ζ = 1/2": [70, 80, 82, 94, 106, 115, 117, 130, 142, 150, 158, 160, 166, 176, 179, 180, 190, 191, 201, 205, 215, 235, 236, 248, 259, 263, 263, 268, 293, 300, 340, 363, 366, 368, 399, 404, 419, 429, 480, 488, 518, 523, 525, 545, 551, 554, 582, 583, 606, 607, 733, 744, 932, 937, 1007, 1012, 1033, 1034, 1047, 1090, 1116, 1118, 1133, 1155, 1163, 1181]}, "(0, ζ, 0)": {"ζ = 0": [0, 0, 0, 86, 102, 108, 112, 133, 137, 144, 152, 167, 168, 175, 178, 190, 195, 201, 205, 211, 223, 239, 246, 246, 255, 260, 265, 271, 292, 294, 347, 355, 360, 372, 388, 404, 423, 435, 480, 489, 512, 535, 536, 536, 553, 558, 581, 588, 606, 608, 731, 747, 929, 968, 999, 1013, 1039, 1046, 1057, 1060, 1089, 1128, 1135, 1141, 1170, 1171], "ζ = 1/4*": [36, 53, 62, 91, 100, 115, 125, 128, 141, 143, 154, 162, 170, 170, 184, 190, 192, 200, 206, 216, 219, 227, 236, 245, 253, 256, 257, 272, 290, 294, 343, 347, 360, 381, 392, 407, 433, 436, 481, 486, 511, 530, 532, 538, 550, 554, 581, 587, 608, 609, 734, 745, 932, 969, 1002, 1011, 1036, 1044, 1057, 1058, 1093, 1127, 1133, 1140, 1171, 1175], "ζ = 1/2": [65, 79, 84, 87, 108, 117, 122, 132, 140, 147, 159, 160, 173, 174, 180, 182, 195, 196, 208, 213, 222, 227, 236, 243, 245, 249, 255, 259, 290, 293, 339, 339, 371, 383, 397, 405, 437, 443, 483, 483, 510, 525, 533, 536, 543, 555, 583, 585, 609, 610, 738, 744, 935, 971, 1006, 1008, 1034, 1043, 1056, 1057, 1097, 1127, 1130, 1139, 1172, 1178]}, "(0, 0, ζ)": {"ζ = 0": [0, 0, 0, 86, 102, 109, 112, 132, 133, 137, 152, 165, 168, 169, 175, 195, 195, 204, 205, 214, 228, 236, 239, 246, 250, 255, 265, 267, 294, 333, 347, 357, 358, 372, 388, 408, 423, 434, 480, 497, 512, 526, 536, 537, 547, 555, 558, 581, 606, 608, 736, 747, 929, 937, 1002, 1013, 1033, 1039, 1051, 1057, 1089, 1116, 1135, 1157, 1171, 1214], "ζ = 1/4*": [39, 52, 89, 95, 104, 107, 119, 137, 141, 147, 152, 162, 169, 177, 178, 195, 198, 203, 207, 218, 221, 235, 239, 242, 243, 255, 264, 269, 287, 318, 345, 357, 359, 374, 391, 406, 421, 430, 482, 495, 514, 526, 532, 535, 550, 557, 559, 579, 605, 610, 738, 745, 933, 939, 1003, 1012, 1031, 1035, 1051, 1062, 1087, 1103, 1144, 1151, 1183, 1216], "ζ = 1/2": [76, 79, 84, 100, 101, 113, 139, 147, 150, 152, 161, 165, 172, 185, 185, 188, 196, 200, 213, 217, 219, 227, 238, 244, 252, 255, 266, 267, 284, 286, 342, 356, 360, 377, 393, 403, 421, 425, 485, 493, 518, 527, 530, 530, 552, 555, 564, 576, 604, 612, 742, 742, 938, 939, 1005, 1009, 1030, 1032, 1052, 1065, 1086, 1092, 1143, 1155, 1190, 1219]}}, "density_of_states": {"bin_width_cm-1": 100, "percent_of_modes": [5, 22, 18, 8, 7, 12, 3, 3, 0, 3, 11, 6, 1]}, "mean_frequency_cm-1": 479, "mean_frequency_by_element_cm-1": {"Ca": 198, "Mn": 179, "P": 643, "O": 514}, "debye_temperature_of_the_mean_frequency_K": 918, "widest_gap_cm-1": 176, "branch_groups": [{"branches": 36, "range_cm-1": [0, 412], "kinetic_energy_percent": {"O": 56, "Ca": 16, "Mn": 16, "P": 11}}, {"branches": 2, "range_cm-1": [419, 443], "kinetic_energy_percent": {"O": 96}}, {"branches": 2, "range_cm-1": [477, 497], "kinetic_energy_percent": {"O": 89, "P": 10}}, {"branches": 10, "range_cm-1": [509, 615], "kinetic_energy_percent": {"O": 75, "P": 24}}, {"branches": 2, "range_cm-1": [730, 751], "kinetic_energy_percent": {"O": 54, "P": 46}}, {"branches": 2, "range_cm-1": [927, 976], "kinetic_energy_percent": {"O": 82, "P": 18}}, {"branches": 2, "range_cm-1": [996, 1019], "kinetic_energy_percent": {"O": 88, "P": 12}}, {"branches": 10, "range_cm-1": [1027, 1225], "kinetic_energy_percent": {"O": 62, "P": 37}}], "zero_point_energy_meV_per_atom": 89.0, "vibrational_free_energy_meV_per_atom": {"50 K": 89, "100 K": 88, "200 K": 80, "298 K": 65, "600 K": -11, "1000 K": -163}, "vibrational_entropy_J_per_K_mol_atoms": {"50 K": 1.0, "100 K": 4.2, "200 K": 11.1, "298 K": 17.0, "600 K": 30.5, "1000 K": 42.1}, "isochoric_heat_capacity_J_per_K_mol_atoms": {"50 K": 2.4, "100 K": 7.1, "200 K": 13.1, "298 K": 16.6, "600 K": 21.6, "1000 K": 23.6}, "isochoric_specific_heat_at_298_K_J_per_g_K": 0.678, "mean_on_site_force_constant_N_per_m": {"Ca": 113, "Mn": 124, "P": 1026, "O": 355}, "rms_displacement_along_one_axis_at_298_K_Å": {"Ca": 0.098, "Mn": 0.086, "P": 0.073, "O": 0.096}, "rms_displacement_along_one_axis_at_0_K_Å": {"Ca": 0.052, "Mn": 0.045, "P": 0.041, "O": 0.059}, "rms_displacement_by_axis_at_298_K_Å": {"Ca": {"a": 0.098, "b": 0.11, "c": 0.086}, "Mn": {"a": 0.081, "b": 0.086, "c": 0.09}, "P": {"a": 0.072, "b": 0.079, "c": 0.07}, "O": {"a": 0.095, "b": 0.103, "c": 0.092}}}, "structure": {"cell": {"a": 6.548, "b": 6.644, "c": 6.606, "alpha": 65.94, "beta": 83.15, "gamma": 87.22}, "sites": [["Ca", "2i", 0.1298, 0.3147, 0.2358], ["Mn", "2i", 0.3497, 0.7332, 0.3951], ["P", "2i", 0.1459, 0.2405, 0.7357], ["P", "2i", 0.3675, 0.8183, 0.864], ["O", "2i", 0.0199, 0.8087, 0.3822], ["O", "2i", 0.0672, 0.3573, 0.8821], ["O", "2i", 0.2366, 0.0162, 0.9017], ["O", "2i", 0.2537, 0.7588, 0.7098], ["O", "2i", 0.322, 0.3612, 0.5554], ["O", "2i", 0.3673, 0.6439, 0.1006], ["O", "2i", 0.4192, 0.0862, 0.2425]], "relaxed_in": "r²SCAN+U (U = 1.7 eV on Mn)", "starting_structure": "a measured one from the Crystallography Open Database"}, "ground_state": {"method": "r²SCAN+U", "program": "dft", "energy_above_hull_meV_per_atom": 0, "magnetic_order": "antiferromagnetic"}, "notes_on_the_results": {"notes": ["The zone's boundary is listed only where a wave doubles the cell. The softest mode there has 44% of its kinetic energy on O, 22% on Ca, 17% on Mn and 17% on P. O moves furthest.", "The forces are those of its calculated antiferromagnetic order at 0 K."]}, "run_times": {"this_property": ["r²SCAN+U single point, 298 runs (spin-polarised): from 21 s (44 atoms, 32 k-points) to 2.4 min (88 atoms, 16 k-points) on 16 vCPUs, summing to 4.2 h.", "PBEsol+U single point, 2 runs (44 atoms, spin-polarised): 11 s (18 k-points) and 33 s (90 k-points) on 16 vCPUs (AMD EPYC).", "PBEsol+U relaxation (44 atoms, 18 k-points, spin-polarised, 8 steps): 58 s on 16 vCPUs (Intel Xeon).", "PBEsol+U single point with band energies, 3 runs (44 atoms, 90 k-points, spin-polarised): from 30 s (bands at 15 k-points) to 58 s (bands at 30 k-points) on 16 vCPUs (AMD EPYC), summing to 2.3 min.", "PBEsol+U DFPT permittivity and Born charges with their ground state (44 atoms, 18 k-points, spin-polarised): 6.7 min on 16 vCPUs (AMD EPYC).", "phonopy, phonon spectrum and thermal properties from given force constants (22 atoms): 36 s on 4 vCPUs (Intel Xeon).", "phonopy, phonon density of states from given force constants (22 atoms): 13 s on 4 vCPUs (Intel Xeon).", "phonopy, phonon dispersion from given force constants (22 atoms): 2 s on 4 vCPUs (Intel Xeon).", "Together these used 70 vCPU-hours."]}}